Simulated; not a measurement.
{"formula": "BeCdSi2P4", "space_group": "I-4", "property": "Seebeck coefficient against doping and temperature", "of": {"carriers": "electrons"}, "method": {"name": "Boltzmann equation at a constant relaxation time, on r²SCAN's bands with spin–orbit coupling", "program": "The DFT code and BoltzTraP2 26.3.1", "known_error": "In our only tests with gaps over 1 eV in r²SCAN, on three oxides and TiCoSb, whose gaps reach 2.2 eV, it fell short of all 14 measured coefficients, typically by a third."}, "notes": ["BoltzTraP2 interpolated the bands from 436 k-points that symmetry leaves distinct, and misses further points near the edges by about 1 meV.", "Each mass is that of one parabolic band with as many electrons and the same conductivity or Seebeck coefficient.", "The values without an axis are for grains of all orientations side by side.", "While one sign of carrier conducts, the coefficient depends on how the relaxation time changes with energy, and not on its length. The second set of values has scattering in proportion to the density of states, which in doped crystals missed measurements by more, nearly always falling short, and sometimes had the wrong sign.", "Doping only moves the Fermi level in the static crystal's bands, which is crude at 10²¹ per cm³. Phonon drag and polarons are left out, and whether the crystal can be so doped or so heated isn't calculated.", "The remaining notes are on the crystal's structure and ground state.", "The gap in r²SCAN is typically 20 to 30% too narrow, by our tests."], "caution": "Some of these results are doubtful; see the notes after them.", "values": {"net_doping_per_cm3": [1e+18, 1e+19, 1e+20, 1e+21], "seebeck_coefficient_microvolt_per_K": {"300 K": [-511, -316, -142, -46], "600 K": [-612, -415, -226, -86], "900 K": [-674, -476, -283, -122]}, "seebeck_coefficient_with_scattering_by_density_of_states_microvolt_per_K": {"300 K": [-442, -251, -100, -22], "600 K": [-550, -353, -170, -44], "900 K": [-608, -411, -220, -69]}, "seebeck_coefficient_by_axis_microvolt_per_K": {"a": {"300 K": [-515, -320, -149, -50], "600 K": [-622, -425, -236, -93], "900 K": [-686, -489, -295, -131]}, "c": {"300 K": [-506, -310, -132, -37], "600 K": [-597, -400, -210, -71], "900 K": [-654, -456, -262, -102]}}, "conductivity_over_relaxation_time_1e18_per_ohm_m_s": {"300 K": [0.062, 0.61, 5.6, 47], "600 K": [0.054, 0.54, 5.2, 46], "900 K": [0.05, 0.5, 4.9, 45]}, "conductivity_over_relaxation_time_by_axis_1e18_per_ohm_m_s": {"a": {"300 K": [0.052, 0.51, 4.8, 47], "600 K": [0.048, 0.48, 4.8, 47], "900 K": [0.047, 0.47, 4.7, 46]}, "c": {"300 K": [0.081, 0.8, 7.1, 46], "600 K": [0.066, 0.65, 6.1, 44], "900 K": [0.056, 0.56, 5.4, 42]}}, "undoped_seebeck_coefficient_microvolt_per_K": {"900 K": -127}, "undoped_seebeck_coefficient_with_scattering_by_density_of_states_microvolt_per_K": {"900 K": -298}, "undoped_seebeck_coefficient_by_axis_microvolt_per_K": {"a": {"900 K": -73}, "c": {"900 K": -229}}, "undoped_conductivity_over_relaxation_time_1e18_per_ohm_m_s": {"900 K": 0.00062}, "undoped_conductivity_over_relaxation_time_by_axis_1e18_per_ohm_m_s": {"a": {"900 K": 0.00061}, "c": {"900 K": 0.00064}}, "undoped_carriers_of_each_sign_per_cm3": {"900 K": 7000000000000000.0}, "fermi_level_above_the_conduction_band_bottom_eV": {"300 K": [-0.09, -0.02, 0.05, 0.26], "600 K": [-0.24, -0.11, 0.02, 0.25], "900 K": [-0.41, -0.23, -0.04, 0.23]}, "conductivity_mass_in_electron_masses": {"300 K": [0.46, 0.46, 0.5, 0.6], "600 K": [0.52, 0.52, 0.54, 0.61], "900 K": [0.56, 0.56, 0.57, 0.63]}, "seebeck_mass_in_electron_masses": {"300 K": [1.1, 1.2, 1.2, 1.5], "600 K": [1.3, 1.3, 1.3, 1.5], "900 K": [1.4, 1.4, 1.4, 1.5]}, "highest_power_factor_over_relaxation_time_1e10_W_per_m_K2_s": {"300 K": 11, "600 K": 35, "900 K": 67}, "doping_at_that_power_factor_per_cm3": {"300 K": 1e+20, "600 K": 7e+20, "900 K": 1e+21}, "seebeck_coefficient_at_that_power_factor_microvolt_per_K": {"300 K": -137, "600 K": -100, "900 K": -122}, "gap_of_these_bands_eV": 1.6}, "structure": {"cell": {"a": 5.376, "c": 10.466}, "sites": [["Be", "2a", 0, 0, 0], ["Cd", "2c", 0, 0.5, 0.25], ["Si", "2b", 0, 0, 0.5], ["Si", "2d", 0, 0.5, 0.75], ["P", "8g", 0.2257, 0.2668, 0.8856]], "relaxed_in": "r²SCAN", "starting_structure": "a calculated one from the Open Quantum Materials Database"}, "ground_state": {"method": "r²SCAN", "program": "dft", "energy_above_hull_meV_per_atom": 48, "magnetic_order": "none"}, "notes_on_the_results": {"notes": ["The bands have a gap of 1.60 eV, against a gap of 1.63 eV without spin–orbit coupling.", "Within 0.3 eV of their bottom, the conduction bands have minima at a point near k = (0.14, 0, 1) (4 valleys), at Γ (one valley, 0.06 eV higher), at the zone-boundary point k = (0, 0, 1) (one valley, 0.19 eV higher) and at the zone-boundary point k = (0, 0, 1) (one valley, 0.21 eV higher). Here k is in the reciprocal axes of the conventional cell. Valleys with a barrier of under 15 meV between them count as one.", "The undoped values hang on the gap, and the coefficient above all on the assumption that electrons and holes have the same relaxation time. At 900 K they hold only for a perfect crystal, since a real one's defects can outnumber so few carriers. At 300 and 600 K the gap is too wide for the sums to give them.", "The highest power factor is sought among the dopings of 10¹⁷ to 10²¹ per cm³ that give the coefficient the carriers' own sign, and leave the Fermi level within 0.5 eV of the gap. At 900 K it is still rising at one of those limits."]}, "run_times": {"this_property": ["r²SCAN+SOC single point with band energies, 3 runs (8 atoms, 75 k-points): from 9 s (bands at 39 k-points) to 23 s (bands at 256 k-points) on 16 vCPUs (AMD EPYC), summing to 55 s.", "BoltzTraP2, band interpolation and Boltzmann transport (8 atoms, 16 bands, 436 irreducible k-points): 8 s on 4 vCPUs (Intel Xeon).", "BoltzTraP2, band interpolation and search for valleys (8 atoms, 16 bands, 436 irreducible k-points): 4 s on 4 vCPUs (Intel Xeon).", "Together these used 15 vCPU-minutes."]}}